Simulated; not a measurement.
{"formula": "Ti6IrN4", "space_group": "Cmcm", "property": "optical response and colour of a metal", "method": {"name": "r²SCAN", "program": "dft", "known_error": "In our tests on 21 metals, its reflectance near 633 nm missed the measured one by 4 percentage points in the median, but by 19 to 28 in copper, TiN and AuAl₂, and in an earlier test by 38 in VN."}, "notes": ["The spectrum is that of independent particles, without local fields or spin–orbit coupling. The free electrons' damping isn't calculated, but taken as 0.1 eV. The transitions between bands are smeared by 0.1 eV, and their lifetimes, which would smooth peaks and dips, are left out.", "A reflectance is a flat surface's at normal incidence, and the colour is that of its mirror reflection in daylight. They and ε are means over polarisations. The film is free-standing and has that mean ε, and the sunlight is AM1.5G. The sphere is far smaller than the wavelength, and a value for a range is a mean over photon energy.", "The lowest plasmon is taken as the first energy at which ε₁ rises through zero with an ε₂ under 2, or under 5 if that zero is sharp. The strongest peak of energy loss can lie far higher. Over 8 eV ε₁ often grazes zero, so the plasmon can be many eV wide, and another zero could have counted. Its energy hasn't been tested against measurement."], "values": {"unscreened_plasma_energy_of_free_electrons_eV": 3.28, "least_unscreened_plasma_energy_over_polarisations_eV": 2.66, "polarisation_of_plasmon_and_onset": "along a", "lowest_plasmon_eV": 11.95, "interband_onset_eV": null, "reflectance_percent": {"450 nm": 51, "550 nm": 54, "633 nm": 54, "650 nm": 55}, "permittivity_at_633_nm": {"ε1": -0.96, "ε2": 19}, "interband_ε2": {"0.5 eV": 79, "0.75 eV": 40, "1 eV": 35, "1.25 eV": 32, "1.5 eV": 27, "2 eV": 19, "3 eV": 11, "5 eV": 8.7}, "plasmonic_quality_−ε1/ε2_at_633_nm": 0.05, "colour_CIELAB": {"L*": 78, "a*": -1, "b*": 3, "C*": 3}, "sunlight_absorbed_by_an_opaque_piece_percent": 41, "daylight_through_a_10_nm_film_percent": 24, "width_of_hyperbolic_range_eV": 0.0, "absorption_of_a_small_sphere_in_water_um2_per_um3": {"400 to 700 nm": 17, "700 to 1350 nm": 5.2}, "mean_interband_ε2_from_800_to_2500_nm": 38}, "structure": {"cell": {"a": 3.01, "b": 10.301, "c": 16.036}, "sites": [["Ti", "4a", 0, 0, 0], ["Ti", "4c", 0, 0.1411, 0.25], ["Ti", "8f", 0, 0.2778, 0.5787], ["Ti", "8f", 0, 0.4613, 0.1481], ["Ir", "4c", 0, 0.834, 0.25], ["N", "8f", 0, 0.093, 0.1195], ["N", "8f", 0, 0.3623, 0.039]], "relaxed_in": "r²SCAN", "starting_structure": "a calculated one from the Alexandria database"}, "ground_state": {"method": "r²SCAN", "program": "dft", "energy_above_hull_meV_per_atom": 29, "magnetic_order": "none"}, "notes_on_the_results": {"notes": ["The free electrons' plasma energy is 3.28 eV (3.9 along a, 3.2 along b and 2.7 along c). The plasmon is given for light polarised along a, where the crystal conducts best. That polarisation's ε₁ first rises through zero at 1.81 eV, but with an ε₂ of 17 that is too damped to count as a plasmon. The lowest zero that is sharp, or has little loss, is the plasmon at 11.95 eV.", "For light polarised along a, the ε₂ of the transitions between bands is already over 1 at 0.3 eV, the lowest energy that is looked at, so no onset is given. A clear window, in which it stays under 1 just above the plasmon, is looked for only where the plasmon lies under 5 eV.", "At 633 nm, by axis, ε is 1.9 + 20i along a, −1.9 + 17i along b and −2.9 + 21i along c. Depending on the polarisation, it reflects 52% along a, 53% along b and 57% along c, a contrast of 6 points by the unrounded values.", "The absorption of a small sphere of it in water has no strong, clear peak between 0.5 and 5 eV, but rises to 49 μm² per μm³ by 5 eV. The sphere's plasmon needs ε₁ near −3.5 and a small ε₂.", "From 0.40 eV to 1.45 eV, ε₁ is negative for one polarisation and positive for another, and that is the widest of several such stretches. But to count as hyperbolic it has to be larger in size than ε₂ in both, and no such range is 0.05 eV wide. Within that stretch it comes nearest at 0.66 eV, where ε is −73 + 48i along a, −41 + 56i along b and 29 + 43i along c."]}, "run_times": {"this_property": ["r²SCAN single point with independent-particle optics (22 atoms, 300 k-points, 262 bands, k·p interpolation between the k-points): 70 s on 16 vCPUs (AMD EPYC)."]}}